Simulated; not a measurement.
{"formula": "Ag2SeS3", "space_group": "Cc", "property": "refractive index and optical absorption", "method": {"name": "r²SCAN by independent particles, moved to HSE06's gap, without excitons, local fields, phonons or spin–orbit coupling", "program": "dft", "known_error": "In our tests on 54 crystals with direct gaps over 1.2 eV, it missed the refractive index measured below the gap by 3% on average, while Abbe numbers were about a quarter too high, and absorption near the edge was often only half the measured."}, "notes": ["Local fields, which are strong in a molecule or a molecular ion, would lower the index most along its bonds, and can halve the birefringence.", "The onsets share the error of HSE06's gap. In our tests on 80 compounds of Cu or Ag, HSE06 missed the measured gap by 0.35 eV on average, and was usually too narrow.", "The remaining notes are on the crystal's structure and ground state.", "r²SCAN puts Cu's and Ag's filled d levels too high, so such a compound's gap is typically 0.6 to 1.1 eV too narrow, and can close."], "values": {"refractive_index_at_long_wavelengths": 2.68, "electronic_permittivity": 7.19, "refractive_index_at_589_nm": 3.03, "refractive_index_at_589_nm_by_polarisation": {"nearly perpendicular to the ab plane": 2.71, "along b": 3.14, "at 4° from a": 3.2}, "birefringence_at_long_wavelengths": 0.308, "birefringence_at_589_nm": 0.495, "abbe_number": null, "onset_of_direct_absorption_at_1_per_μm_eV": 2.4, "onset_above_band_gap_eV": 0.11, "onset_of_direct_absorption_at_10_per_μm_eV": 2.67, "direct_absorption_at_589_nm_per_μm": 0, "efficiency_of_an_ideal_solar_cell_0.5_μm_thick_by_direct_absorption_percent": 14.3}, "structure": {"cell": {"a": 6.632, "b": 11.277, "c": 7.858, "beta": 113.17}, "sites": [["Ag", "4a", 0, 0.0313, 0], ["Ag", "4a", 0.0461, 0.3007, 0.5504], ["Se", "4a", 0.0262, 0.36, 0.0594], ["S", "4a", 0.3929, 0.3785, 0.1849], ["S", "4a", 0.4215, 0.0173, 0.1646], ["S", "4a", 0.4692, 0.2845, 0.7267]], "relaxed_in": "r²SCAN", "starting_structure": "a calculated one from the Alexandria database"}, "ground_state": {"method": "r²SCAN", "program": "dft", "energy_above_hull_meV_per_atom": 71, "magnetic_order": "none"}, "notes_on_the_results": {"notes": ["Every transition is moved up by 0.75 eV, which makes the least direct gap 2.28 eV, as in HSE06. That is also its band gap.", "The transition across r²SCAN's least direct gap, at Γ, is weak: its Kane energy 2|p|²/m is 0.44 eV, as a mean over polarisations. The first transition at that point whose mean Kane energy is 1 eV or more lies 0.30 eV higher.", "Some polarisation reaches 1 per μm at 2.31 eV, and at 2.57 eV all of them do, a spread of 0.26 eV. The first polarisation lies along a and the last perpendicular to the ab plane, 90° apart.", "Up to 9 eV, the mean ε₂, smoothed by 0.1 eV, has peaks of 8.9 at 4.1 eV, 6.4 at 6.4 eV and 7.2 at 8.6 eV.", "The mean index rises by 0.5651 from 656 to 486 nm, for an Abbe number of 3.6, which doesn't count, since the crystal absorbs at or near those wavelengths.", "Sunlight (AM1.5G) offers 9.2 mA/cm² above the band gap of 2.28 eV, of which a film 500 nm thick on a mirror, with no reflection at its front, absorbs 7.8. With only the radiative loss of a perfect absorber with that gap, a film's efficiency would be 14.3%."]}, "run_times": {"this_property": ["HSE06 single point with band energies (12 atoms, 36 k-points, bands at 7 k-points): 28 s on 16 vCPUs (AMD EPYC).", "r²SCAN single point with independent-particle optics (12 atoms, 63 k-points, 123 bands, k·p interpolation between the k-points): 83 s on 4 vCPUs (AMD EPYC).", "r²SCAN single point with independent-particle optics (12 atoms, 63 k-points, 1 k-point for the optics, 21 empty bands): 32 s on 4 vCPUs (AMD EPYC).", "Together these used 15 vCPU-minutes."]}}